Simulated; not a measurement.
{"formula": "Pr(OH)3", "space_group": "P6_3/m", "property": "Seebeck coefficient against doping and temperature", "of": {"carriers": "electrons"}, "method": {"name": "Boltzmann equation at a constant relaxation time, on HSE06's bands without spin–orbit coupling, as our own script fitted them to its levels and r²SCAN's", "program": "Our DFT code and BoltzTraP2 26.3.1", "known_error": "In our only tests with gaps over 1 eV in r²SCAN, on three oxides and TiCoSb, whose gaps reach 2.2 eV, it fell short of all 14 measured coefficients, typically by a third. Those tests were with spin–orbit coupling."}, "notes": ["BoltzTraP2 interpolated the bands from 72 k-points that symmetry leaves distinct, and misses further points near the edges by about 1 meV.", "Each mass is that of one parabolic band with as many electrons and the same conductivity or Seebeck coefficient.", "The values without an axis are for grains of all orientations side by side.", "While one sign of carrier conducts, the coefficient depends on how the relaxation time changes with energy, and not on its length. The second set of values has scattering in proportion to the density of states, which in doped crystals missed measurements by more, nearly always falling short, and sometimes had the wrong sign.", "The highest power factor is sought among the dopings of 10¹⁷ to 10²¹ per cm³ that give the coefficient the carriers' own sign, and leave the Fermi level within 0.5 eV of the gap.", "Doping only moves the Fermi level in the static crystal's bands, which is crude at 10²¹ per cm³. Phonon drag and polarons are left out, and whether the crystal can be so doped or so heated isn't calculated.", "The remaining notes are on the crystal's structure and ground state.", "Pr is calculated as trivalent, with its 4f electrons held in the core, so their moment and levels are left out. Its PAW file is pslibrary's, regenerated with an added f projector that was set by agreement with VASP.", "Pr's filled 4f level can really lie above the anions' bands, and narrow the gap greatly.", "The gap in r²SCAN is usually too narrow, unless a real 4f level lies inside it."], "caution": "Some of these results are doubtful; see the notes after them.", "values": {"net_doping_per_cm3": [1e+18, 1e+19, 1e+20, 1e+21], "seebeck_coefficient_microvolt_per_K": {"300 K": [-422, -230, -78, null], "600 K": [-513, -317, -139, -36], "900 K": [-567, -370, -184, -52]}, "seebeck_coefficient_with_scattering_by_density_of_states_microvolt_per_K": {"300 K": [-371, -184, -49, null], "600 K": [-461, -266, -95, 1], "900 K": [-512, -315, -132, -2]}, "seebeck_coefficient_by_axis_microvolt_per_K": {"a": {"300 K": [-422, -230, -78, null], "600 K": [-512, -316, -138, -31], "900 K": [-566, -368, -182, -44]}, "c": {"300 K": [-422, -231, -79, null], "600 K": [-514, -318, -141, -42], "900 K": [-570, -373, -187, -65]}}, "conductivity_over_relaxation_time_1e18_per_ohm_m_s": {"300 K": [0.047, 0.47, 4.4, null], "600 K": [0.045, 0.45, 4.3, 30], "900 K": [0.042, 0.42, 4.0, 28]}, "conductivity_over_relaxation_time_by_axis_1e18_per_ohm_m_s": {"a": {"300 K": [0.046, 0.46, 4.3, null], "600 K": [0.043, 0.43, 4.1, 27], "900 K": [0.041, 0.4, 3.8, 25]}, "c": {"300 K": [0.051, 0.5, 4.8, null], "600 K": [0.048, 0.48, 4.6, 35], "900 K": [0.046, 0.46, 4.4, 34]}}, "fermi_level_above_the_conduction_band_bottom_eV": {"300 K": [-0.06, 0.0, 0.13, null], "600 K": [-0.18, -0.06, 0.11, 0.5], "900 K": [-0.32, -0.14, 0.08, 0.48]}, "conductivity_mass_in_electron_masses": {"300 K": [0.59, 0.6, 0.63, null], "600 K": [0.63, 0.63, 0.66, 0.95], "900 K": [0.67, 0.67, 0.7, 1.0]}, "seebeck_mass_in_electron_masses": {"300 K": [0.57, 0.58, 0.59, null], "600 K": [0.58, 0.58, 0.59, 0.59], "900 K": [0.59, 0.59, 0.6, 0.58]}, "highest_power_factor_over_relaxation_time_1e10_W_per_m_K2_s": {"300 K": 3.1, "600 K": 8.3, "900 K": 14}, "doping_at_that_power_factor_per_cm3": {"300 K": 4e+19, "600 K": 1e+20, "900 K": 2e+20}, "seebeck_coefficient_at_that_power_factor_microvolt_per_K": {"300 K": -137, "600 K": -139, "900 K": -146}, "gap_of_these_bands_eV": 5.39}, "structure": {"cell": {"a": 6.494, "c": 3.773}, "sites": [["Pr", "2c", "1/3", "2/3", 0.25], ["O", "6h", 0.3921, 0.0819, 0.25], ["H", "6h", 0.2749, 0.1313, 0.25]], "relaxed_in": "r²SCAN", "starting_structure": "a calculated one from the Materials Project"}, "ground_state": {"method": "r²SCAN", "program": "our DFT code", "energy_above_hull_meV_per_atom": 0, "magnetic_order_without_4f_moments": "none"}, "notes_on_the_results": {"notes": ["The bands are r²SCAN's, corrected by a fit to HSE06's own levels at 57 k-points. Near the edges the fit misses a point that is left out of it by about 1 meV, on average.", "The bands have a gap of 5.39 eV, against a gap of 4.27 eV in r²SCAN. The 4f electrons of Pr are held in the core. That leaves out their moments, which would scatter the carriers, and their levels, which may lie in the gap and trap them.", "Within 0.3 eV of their bottom, the conduction bands have minima at Γ (one valley).", "These bands leave out spin–orbit coupling, which our DFT code can't give with the PAW files that we made to hold 4f in the core. It would change the coefficient wherever it splits or moves a band's edge. In VASP's r²SCAN, the bands have a gap of 4.23 eV with it, and a gap of 4.24 eV without.", "A null Seebeck coefficient at one doping is where the Fermi level would lie over 0.5 eV beyond the gap, which wasn't calculated.", "The remaining notes are on the crystal's structure and ground state.", "Learned potentials relaxed some other structures of this formula and put them higher, and DFT didn't calculate them, so one may still be lower."]}, "run_times": {"this_property": ["Our DFT code, r²SCAN single point with band energies, 3 runs (14 atoms, 96 k-points): from 5 s (bands at 9 k-points) to 11 s (bands at 44 k-points) on 4 vCPUs (AMD EPYC), summing to 26 s.", "Gaussian-process model of a hybrid's correction to the bands, 3 runs: 1 to 2 s each on 4 vCPUs (AMD EPYC), summing to 4 s.", "Our DFT code, HSE06 single point with band energies, 2 runs (14 atoms, 45 k-points, light settings): 1.7 min (bands at 28 k-points) and 1.8 min (bands at 20 k-points) on 16 vCPUs (AMD EPYC).", "BoltzTraP2, band interpolation and Boltzmann transport (14 atoms, 7 bands, 72 irreducible k-points): 7 s on 4 vCPUs (AMD EPYC).", "BoltzTraP2, band interpolation and search for valleys (14 atoms, 7 bands, 72 irreducible k-points): 2 s on 4 vCPUs (AMD EPYC).", "Together these used 59 vCPU-minutes."]}}